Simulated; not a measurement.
{"formula": "Ni9Sn2Te", "space_group": "P4/mmm", "property": "optical response and colour of a metal", "method": {"name": "r²SCAN", "program": "dft", "known_error": "In our tests on 21 metals, its reflectance near 633 nm missed the measured one by 4 percentage points in the median, but by 19 to 28 in copper, TiN and AuAl₂, and in an earlier test by 38 in VN."}, "notes": ["The spectrum is that of independent particles, without local fields or spin–orbit coupling. The free electrons' damping isn't calculated, but taken as 0.1 eV. The transitions between bands are smeared by 0.1 eV, and their lifetimes, which would smooth peaks and dips, are left out.", "A reflectance is a flat surface's at normal incidence, and the colour is that of its mirror reflection in daylight. They and ε are means over polarisations. The film is free-standing and has that mean ε, and the sunlight is AM1.5G. The sphere is far smaller than the wavelength, and a value for a range is a mean over photon energy.", "The lowest plasmon is taken as the first energy at which ε₁ rises through zero with an ε₂ under 2, or under 5 if that zero is sharp. The strongest peak of energy loss can lie far higher. Over 8 eV ε₁ often grazes zero, so the plasmon can be many eV wide, and another zero could have counted. Its energy hasn't been tested against measurement."], "caution": "The crystal's structure or ground state is in some doubt; see the notes after the results.", "structure": {"cell": {"a": 3.696, "c": 11.078}, "sites": [["Ni", "1a", 0, 0, 0], ["Ni", "2e", 0, 0.5, 0.5], ["Ni", "2g", 0, 0, 0.3318], ["Ni", "4i", 0, 0.5, 0.1663], ["Sn", "2h", 0.5, 0.5, 0.335], ["Te", "1c", 0.5, 0.5, 0]], "relaxed_in": "r²SCAN", "starting_structure": "a calculated one from the Alexandria database"}, "values": {"unscreened_plasma_energy_of_free_electrons_eV": 2.76, "least_unscreened_plasma_energy_over_polarisations_eV": 1.88, "polarisation_of_plasmon_and_onset": "across c", "lowest_plasmon_eV": 16.67, "interband_onset_eV": null, "reflectance_percent": {"450 nm": 46, "550 nm": 59, "633 nm": 66, "650 nm": 67}, "permittivity_at_633_nm": {"ε1": -11, "ε2": 20}, "interband_ε2": {"0.5 eV": 39, "0.75 eV": 47, "1 eV": 61, "1.25 eV": 56, "1.5 eV": 41, "2 eV": 18, "3 eV": 9.1, "5 eV": 8.7}, "plasmonic_quality_−ε1/ε2_at_633_nm": 0.57, "colour_CIELAB": {"L*": 82, "a*": 1, "b*": 13, "C*": 13}, "sunlight_absorbed_by_an_opaque_piece_percent": 38, "daylight_through_a_10_nm_film_percent": 28, "width_of_hyperbolic_range_eV": 0.0, "absorption_of_a_small_sphere_in_water_um2_per_um3": {"400 to 700 nm": 21, "700 to 1350 nm": 3.1}, "mean_interband_ε2_from_800_to_2500_nm": 50}, "ground_state": {"method": "r²SCAN", "program": "dft", "energy_above_hull_meV_per_atom": 81, "magnetic_order": "none", "kind_of_order_is_decided_in_this_method": false}, "notes_on_the_results": {"notes": ["The free electrons' plasma energy is 2.76 eV (3.1 across c and 1.9 along c). The plasmon is given for light polarised across c, where the crystal conducts best. That polarisation's ε₁ first rises through zero at 0.44 eV, but with an ε₂ of 46 that is too damped to count as a plasmon. The lowest zero that is sharp, or has little loss, is the plasmon at 16.67 eV.", "Up to 8 eV, the mean ε₂ of the transitions between bands has local peaks of 61 at 1.1 eV and 12 at 3.8 eV. For light polarised across c, the ε₂ of the transitions between bands is already over 1 at 0.3 eV, the lowest energy that is looked at, so no onset is given. A clear window, in which it stays under 1 just above the plasmon, is looked for only where the plasmon lies under 5 eV.", "Between 0.5 and 5 eV, a small sphere of it in water absorbs with its most prominent peak at 3.28 eV, where its cross-section for each volume is 32 μm² per μm³ and ε is 1.0 + 8.5i for the polarisation that absorbs most. By 5 eV that cross-section has risen further, to 49. The sphere's plasmon needs ε₁ near −3.5 and a small ε₂.", "From 5.19 eV to 5.65 eV, ε₁ is negative for one polarisation and positive for another, and that is the widest of several such stretches. But to count as hyperbolic it has to be larger in size than ε₂ in both, and no such range is 0.05 eV wide. Within that stretch it comes nearest at 5.56 eV, where ε is −1.1 + 8.8i across c and 0.34 + 8.3i along c.", "The remaining notes are on the crystal's structure and ground state.", "The magnetic order is undecided, since the lowest states are too close to rank with confidence."]}, "run_times": {"this_property": ["r²SCAN single point with independent-particle optics (12 atoms, 392 k-points, 200 bands, k·p interpolation between the k-points): 91 s on 4 vCPUs (AMD EPYC)."]}}